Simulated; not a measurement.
{"formula": "C12H9Br3N2Zn", "space_group": "P-1", "property": "spin–orbit splittings at the band edges", "method": {"name": "r²SCAN with spin–orbit coupling", "program": "dft", "known_error": "In our tests on 11 semiconductors with no atom heavier than tellurium, r²SCAN's split-off energies were typically 5% under the measured ones (in Carrier and Wei, arXiv:cond-mat/0403409), while its gaps are usually too narrow, and its spin splittings have had only one test against measurement (Sakano et al., arXiv:1205.3005)."}, "notes": ["The bands, and so the gap, were made self-consistent with spin–orbit coupling, with no atom moved.", "The crystal has an inversion, which with time reversal keeps every level twofold, so no band's spins are split.", "Coordinates of k are in the reciprocal axes of the conventional cell.", "The remaining notes are on the crystal's structure and ground state.", "In a crystal of molecules, the gap in r²SCAN+rVV10 was typically 35 to 45% narrower than by G₀W₀ in our tests."], "values": {"r²SCAN_gap_without_the_coupling_eV": 2.08, "r²SCAN_gap_with_the_coupling_eV": 2.07, "valence_top_at": "zone-boundary point k = (0.5, 0.5, 0.5)", "conduction_bottom_at": "zone-boundary point k = (0.5, 0, 0.5)", "valence_spin_splitting_meV": 0, "valence_spin_splitting_coefficient_α_eV_Å": 0, "conduction_spin_splitting_meV": 0, "conduction_spin_splitting_coefficient_α_eV_Å": 0}, "structure": {"cell": {"a": 7.6, "b": 8.677, "c": 10.874, "alpha": 88.53, "beta": 72.29, "gamma": 87.12}, "sites": [["N", "2i", 0.0494, 0.0209, 0.2396], ["N", "2i", 0.2503, 0.9415, -0.0003], ["H", "2i", 0.0285, 0.4383, 0.3582], ["H", "2i", 0.1361, 0.0329, 0.5859], ["H", "2i", 0.1606, 0.7644, 0.4999], ["H", "2i", 0.2306, 0.3658, 0.1398], ["H", "2i", 0.2626, 0.6554, 0.926], ["H", "2i", 0.3565, 0.1622, 0.9751], ["H", "2i", 0.3998, -0.007, 0.4223], ["H", "2i", 0.4385, 0.1106, 0.7889], ["H", "2i", 0.4237, 0.5522, 0.71], ["Zn", "2i", 0.105, 0.8091, 0.155], ["C", "2i", 0.034, 0.3207, 0.3256], ["C", "2i", 0.0582, 0.9406, 0.6429], ["C", "2i", 0.0707, 0.7914, 0.5961], ["C", "2i", 0.1479, 0.2808, 0.2035], ["C", "2i", 0.152, 0.1296, 0.1633], ["C", "2i", 0.2644, 0.0799, 0.0357], ["C", "2i", 0.3388, 0.7322, 0.8501], ["C", "2i", 0.3446, 0.8889, 0.8749], ["C", "2i", 0.4376, 0.9877, 0.775], ["C", "2i", 0.4289, 0.6735, 0.7286], ["C", "2i", 0.4708, 0.0708, 0.3459], ["C", "2i", 0.4742, 0.2276, 0.3679], ["Br", "2i", 0.1274, 0.3452, 0.8637], ["Br", "2i", 0.319, 0.6671, 0.2358], ["Br", "2i", 0.3471, 0.3045, 0.5347]], "relaxed_in": "r²SCAN+rVV10", "starting_structure": "a measured one from the Crystallography Open Database"}, "ground_state": {"method": "r²SCAN+rVV10", "program": "dft", "energy_above_hull_meV_per_atom": 248, "magnetic_order": "none"}, "notes_on_the_results": {"notes": ["Without the coupling, neither edge is a threefold level that lies clear of the other bands, so no split-off energy is given."]}, "run_times": {"this_property": ["r²SCAN single point, 2 runs (54 atoms): 13 s (18 k-points) and 31 s (72 k-points) on 16 vCPUs (Intel Xeon).", "r²SCAN single point with band energies, 3 runs (54 atoms, 18 k-points): from 23 s (bands at 31 k-points) to 47 s (bands at 96 k-points) on 16 vCPUs (Intel Xeon), summing to 93 s.", "r²SCAN+SOC single point with band energies (54 atoms, 18 k-points, with a search for the band edges over many further k-points): 47 s on 16 vCPUs (Intel Xeon).", "Together these used 49 vCPU-minutes."]}}